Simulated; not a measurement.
{"formula": "Gd4Po3S4", "space_group": "C2/m", "property": "Bader charges", "method": {"name": "r²SCAN+rVV10, with Bader's analysis of the density", "program": "our DFT code", "known_error": "In our tests on over 100 crystals, our DFT code's and VASP's mean charges of an element differed by 0.01 e in the median, and by about 0.3 e at most, in perchlorates, where our DFT code's match a calculation with all the electrons."}, "notes": ["Sites are numbered by element in the order of the structure's list, and are given only where an element's atoms differ by 0.05 e or more.", "A Bader charge is not an oxidation state: in a salt it's usually smaller, and in an alloy it also counts how the atoms share the space.", "Our own script averages the atoms' charges, and gives any maximum of the density on a bond between two like atoms of a non-metal or metalloid to those atoms.", "The values leave out spin–orbit coupling.", "The remaining notes are on the crystal's structure and ground state.", "Nearly all the compounds of Po from which the hull is built are copies of like elements' compounds, so a missing competing phase is likelier than usual.", "Without spin–orbit coupling, the gap in r²SCAN+rVV10 of a compound of Pb, Bi or Po can be far wider than the real one, as it is in PbTe and Bi₂Te₃.", "With spin–orbit coupling a gap in r²SCAN+rVV10 is usually too narrow, so it needn't be nearer the real one than the gap without.", "r²SCAN+rVV10 can choose the wrong magnetic order, or give one to a crystal that really has none."], "caution": "The crystal's structure or ground state is in some doubt; see the notes after the results.", "structure": {"cell": {"a": 6.798, "b": 14.157, "c": 6.778, "beta": 101.98}, "sites": [["Gd", "8j", 0.2376, 0.3379, 0.7435], ["Po", "2a", 0, 0, 0], ["Po", "4i", 0.3591, 0, 0.643], ["S", "4g", 0, 0.2786, 0], ["S", "4h", 0, 0.2136, 0.5]], "relaxed_in": "r²SCAN+rVV10", "starting_structure": "a guess, made by putting other elements into another crystal's structure, with its cell estimated from like compounds, by learned potentials and a fit to DFT's volumes"}, "values": {"mean_charges_e": {"Gd": 1.85, "Po": -0.76, "S": -1.28}, "charges_of_unlike_sites_e": {"Po1": -1.09, "Po2": -0.59}, "mean_basin_volumes_Å3": {"Gd": 17.6, "Po": 44.6, "S": 28.7}}, "ground_state": {"method": "r²SCAN+rVV10", "program": "our DFT code", "energy_above_hull_meV_per_atom": 0, "magnetic_order": "antiferromagnetic"}, "notes_on_the_results": {"notes": ["The remaining notes are on the crystal's structure and ground state.", "In rougher runs, whose k-points may differ, another magnetic order lies only 1.3 meV per Gd above the one that is given, and has a gap in r²SCAN+rVV10 that is about 0.6 eV narrower."]}, "run_times": {"this_property": ["Our DFT code, r²SCAN+rVV10 single point with Bader charges (11 atoms, 135 k-points, spin-polarised): 2.6 min on 16 vCPUs (Intel Xeon)."]}}